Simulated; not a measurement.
{"formula": "Ba2GaZrTe5", "space_group": "Cmc2_1", "property": "orbital make-up of the electronic states", "method": {"name": "r²SCAN+rVV10, with Löwdin's projections of the states", "program": "our DFT code", "known_error": "In our tests on 61 crystals, our DFT code and VASP agreed within 0.05 eV on a centre and 1 point on a share nine times in ten, but another choice of orbitals often changes a share by 10 to 60% of itself, and typically moves a centre by 0.1 eV, or by 0.3 for an early metal's d and 0.7 for a metal's p."}, "notes": ["Our DFT code projects the states on free atoms' orbitals, made orthogonal by Löwdin's method, and our own script averages over energy, so counts and shares are approximate.", "A shell's centre is the mean energy of the middle 80% of its filled states, over all its element's atoms, and its marks are the means around their 10% and 90% points. Its count includes its share of the bonds, so a formally empty shell has one too.", "Energies are from the Fermi level, and states are counted down to −17 eV. A shell may have gaps between its marks, so its centre is a mean and needn't be a level. Weight in a distant band can pull a mark far out, and the centre too.", "Densities of states are of both spins, and are converged to about 5%, except beside narrow peaks and in dips. Those at the Fermi level are averaged over about 0.1 eV, so beside a steep edge they take in its tail.", "The rest of the states lies in shells that aren't named, such as most elements' outer s, or in no orbital, as between the atoms. Most metals' empty p shells aren't projected on, so their neighbours' counts and shares take in part of that weight.", "The empty d shell of Ba is projected on for the shares, and not for the counts.", "The d shell of Ba is wide enough to take in part of the neighbours' states, so its weight at the Fermi level can be too high.", "These states are calculated without spin–orbit coupling, which would split Ba 5p and Te 5p."], "caution": "The crystal's structure or ground state is in some doubt; see the notes after the results.", "values": {"filled_shells": {"Ba 5p": {"electrons_per_atom": 6.0, "centre_eV": -14.22, "lower_mark_eV": -14.4, "upper_mark_eV": -13.5}, "Ga 4s": {"electrons_per_atom": 1.3, "centre_eV": -7.46, "lower_mark_eV": -12.5, "upper_mark_eV": -2.3}, "Ga 4p": {"electrons_per_atom": 1.9, "centre_eV": null, "lower_mark_eV": null, "upper_mark_eV": -2.5}, "Zr 4d": {"electrons_per_atom": 2.8, "centre_eV": -3.0, "lower_mark_eV": null, "upper_mark_eV": -0.2}, "Te 5s": {"electrons_per_atom": 1.8, "centre_eV": -11.6, "lower_mark_eV": -12.8, "upper_mark_eV": -9.6}, "Te 5p": {"electrons_per_atom": 4.8, "centre_eV": -3.13, "lower_mark_eV": -5.0, "upper_mark_eV": -1.9}}, "states_at_the_fermi_level_per_eV_per_atom": 0.32, "mean_states_per_eV_per_atom_in_ranges_from_the_fermi_level": {"−1.5 to 0 eV": 0.1, "−0.3 to 0 eV": 0.26, "0 to 0.3 eV": 0.36, "0 to 1.5 eV": 0.52}, "shares_at_the_fermi_level_percent": {"Zr 4d": 54, "Te 5p": 19, "Ga 4s": 10, "Ba 5d": 6, "Ga 4p": 4, "Te 5s": 2, "the rest": 5}, "states_at_the_fermi_level_per_eV_per_atom_of_its_element": {"Ba 5d": 0.082, "Ga 4s": 0.3, "Ga 4p": 0.12, "Zr 4d": 1.56, "Te 5s": 0.01, "Te 5p": 0.11}}, "structure": {"cell": {"a": 4.521, "b": 19.757, "c": 13.776}, "sites": [["Ba", "4a", 0, 0.121, 0], ["Ba", "4a", 0, 0.1298, 0.3777], ["Ga", "4a", 0, 0.4409, 0.2565], ["Zr", "4a", 0, 0.2065, 0.6725], ["Te", "4a", 0, 0.0512, 0.653], ["Te", "4a", 0, 0.2947, 0.0343], ["Te", "4a", 0, 0.3087, 0.3186], ["Te", "4a", 0, 0.35, 0.6868], ["Te", "4a", 0, 0.4983, 0.9232]], "relaxed_in": "r²SCAN+rVV10", "starting_structure": "a calculated one from the Alexandria database"}, "ground_state": {"method": "r²SCAN+rVV10", "program": "our DFT code", "energy_above_hull_meV_per_atom": 62, "magnetic_order": "antiferromagnetic", "kind_of_order_is_decided_in_this_method": false}, "notes_on_the_results": {"notes": ["Part of Ga 4p lies far down, among the s bands, which pull its lower mark down to −12.1 eV, and can pull its centre too, which comes out at −5.85 eV, so neither is given as a value.", "Part of Zr 4d lies far down, among the s bands, which pull its lower mark down to −7.3 eV, so that isn't given as a value.", "Within 1.5 eV of the Fermi level the density of states, per eV and atom and averaged over about 0.1 eV, is highest (0.94) at +0.70 eV. It stays above half of that from +0.53 to +1.23 eV. Unaveraged, it is under 0.002, as in a gap or a very light band, from about −1.22 to −0.62 eV.", "The remaining notes are on the crystal's structure and ground state.", "The magnetic order is undecided, since the lowest states are too close to rank with confidence. DFT often gives a metal weak moments that the real one lacks, so this one's may not be real."]}, "run_times": {"this_property": ["Our DFT code, r²SCAN+rVV10 single point with density of states, 2 runs (36 atoms, 48 k-points, 280-point k-mesh for the density of states, spin-polarised): 38 to 40 min each on 16 vCPUs (AMD EPYC).", "Of these, the runs added for the analysis of the shells (methods run: r²SCAN+rVV10) used 10 vCPU-hours.", "Of these, the runs added for the analysis of the Fermi level (methods run: r²SCAN+rVV10) used 11 vCPU-hours.", "A calculation may also rest on runs that weren't added for it."]}}